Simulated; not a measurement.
{"series": "A free film of monoclinic (P2₁/c) HfO2 with (001) faces, 8 layers of cations thick, at its crystal's own lattice, with both faces ended alike", "what_changes": "the ending", "about": "These values are gathered from the members' own records, and the series may have further members that aren't given here. A pair of members is compared in the methods that have both. The methods disagree on it if two put it in opposite orders, each by more than any stated margin, and it's otherwise too close to tell if one is within that margin. Signs are counted likewise. A percentage is null where the mean size is within the margin. Agreement between methods doesn't show that they're right.", "quantities": [{"quantity": "the film's gap, in eV", "methods_and_checks": [{"for": ["bare"], "about": "Single points, in VASP unless another code is named, on r²SCAN+rVV10 structures that the learned potential PET-MAD searched, at 0 K with static nuclei. One-shot HSE06 is HSE06's energy and levels on r²SCAN+rVV10's orbitals, without self-consistency. The crystals' ionisation energies in HSE06, one-shot or self-consistent, against 9 from photoemission on oxides and GaN: 7% off on average (our mark is 10%), and 3 are too large in size; the changes between them are 71% off (mark 50%), and 24 of 27 go the right way. This missed our marks. A search with twice the effort, from another seed, found a lower form, by over 0.02 J/m², in 0 of 40 bare films that keep their phase. The largest gain was 0.00 J/m², or 0% of their mean surface energy. The records give the forms so found, but a film with no such start may have missed as much. One-shot gaps are wider than self-consistent ones by 10% in TiO2, 32% in CeO2, and within 5% of them in our other compounds that had both."}, {"for": ["2 × (H2O taken up) on each face"], "about": "Single points, in VASP unless another code is named, on r²SCAN+rVV10 structures that the learned potential PET-MAD searched, at 0 K with static nuclei. One-shot HSE06 is HSE06's energy and levels on r²SCAN+rVV10's orbitals, without self-consistency. The crystals' ionisation energies in HSE06, one-shot or self-consistent, against 9 from photoemission on oxides and GaN: 7% off on average (our mark is 10%), and 3 are too large in size; the changes between them are 71% off (mark 50%), and 24 of 27 go the right way. This missed our marks. A search with twice the effort, from another seed, found a lower form, by over 0.02 J/m², in 3 of 34 films with an ending or moved ions that keep their phase. The largest gain was 0.09 J/m², or 8% of their mean surface energy. The records give the forms so found, but a film with no such start may have missed as much. With hydrogen on the faces, the levels depend on which of several nearly tied arrangements is lowest. In 33 of our first 94 watered films with several forms, those within 0.1 eV of each other differed by over 0.5 eV in the vacuum's step, and by up to 1.9 eV, or 30% of an ionisation energy. One-shot gaps are wider than self-consistent ones by 10% in TiO2, 32% in CeO2, and within 5% of them in our other compounds that had both."}, {"for": ["2 × (O replaced by 2 F) on each face"], "about": "Single points, in VASP unless another code is named, on r²SCAN+rVV10 structures that the learned potential PET-MAD searched, at 0 K with static nuclei. One-shot HSE06 is HSE06's energy and levels on r²SCAN+rVV10's orbitals, without self-consistency. The crystals' ionisation energies in HSE06, one-shot or self-consistent, against 9 from photoemission on oxides and GaN: 7% off on average (our mark is 10%), and 3 are too large in size; the changes between them are 71% off (mark 50%), and 24 of 27 go the right way. This missed our marks. A search with twice the effort, from another seed, found a lower form, by over 0.02 J/m², in 3 of 34 films with an ending or moved ions that keep their phase. The largest gain was 0.09 J/m², or 8% of their mean surface energy. The records give the forms so found, but a film with no such start may have missed as much. One-shot gaps are wider than self-consistent ones by 10% in TiO2, 32% in CeO2, and within 5% of them in our other compounds that had both."}], "members": [{"member": "bare", "r²SCAN+rVV10": 4.18, "one-shot HSE06": 5.39, "HSE06": 5.25}, {"member": "2 × (H2O taken up) on each face", "r²SCAN+rVV10": 4.61, "one-shot HSE06": 5.82, "HSE06": 5.72}, {"member": "2 × (O replaced by 2 F) on each face", "r²SCAN+rVV10": 4.63, "one-shot HSE06": 5.84, "HSE06": 5.74}], "agreement": {"margin": 0.05, "all methods": {"on_each_member's_sign": {"agree": 3, "disagree": 0}, "on_each_pair's_order": {"agree": 2, "disagree": 0, "too_close_to_tell": 1}}, "one-shot HSE06 against r²SCAN+rVV10": {"on_each_member's_sign": {"agree": 3, "disagree": 0}, "on_each_pair's_order": {"agree": 2, "disagree": 0, "too_close_to_tell": 1}, "mean_difference": 1.21, "mean_absolute_difference_as_percent_of_the_mean_size": 27.0, "mean_absolute_difference_in_changes_between_members_as_percent_of_their_mean_size": 0.0}, "HSE06 against r²SCAN+rVV10": {"on_each_member's_sign": {"agree": 3, "disagree": 0}, "on_each_pair's_order": {"agree": 2, "disagree": 0, "too_close_to_tell": 1}, "mean_difference": 1.1, "mean_absolute_difference_as_percent_of_the_mean_size": 24.5, "mean_absolute_difference_in_changes_between_members_as_percent_of_their_mean_size": 8.9}}}, {"quantity": "the crystal's ionisation energy through the film's faces, as their mean, in eV", "methods_and_checks": [{"for": ["bare"], "about": "Single points, in VASP unless another code is named, on r²SCAN+rVV10 structures that the learned potential PET-MAD searched, at 0 K with static nuclei. One-shot HSE06 is HSE06's energy and levels on r²SCAN+rVV10's orbitals, without self-consistency. The crystals' ionisation energies in HSE06, one-shot or self-consistent, against 9 from photoemission on oxides and GaN: 7% off on average (our mark is 10%), and 3 are too large in size; the changes between them are 71% off (mark 50%), and 24 of 27 go the right way. This missed our marks. A search with twice the effort, from another seed, found a lower form, by over 0.02 J/m², in 0 of 40 bare films that keep their phase. The largest gain was 0.00 J/m², or 0% of their mean surface energy. The records give the forms so found, but a film with no such start may have missed as much. One-shot gaps are wider than self-consistent ones by 10% in TiO2, 32% in CeO2, and within 5% of them in our other compounds that had both."}, {"for": ["2 × (H2O taken up) on each face"], "about": "Single points, in VASP unless another code is named, on r²SCAN+rVV10 structures that the learned potential PET-MAD searched, at 0 K with static nuclei. One-shot HSE06 is HSE06's energy and levels on r²SCAN+rVV10's orbitals, without self-consistency. The crystals' ionisation energies in HSE06, one-shot or self-consistent, against 9 from photoemission on oxides and GaN: 7% off on average (our mark is 10%), and 3 are too large in size; the changes between them are 71% off (mark 50%), and 24 of 27 go the right way. This missed our marks. A search with twice the effort, from another seed, found a lower form, by over 0.02 J/m², in 3 of 34 films with an ending or moved ions that keep their phase. The largest gain was 0.09 J/m², or 8% of their mean surface energy. The records give the forms so found, but a film with no such start may have missed as much. With hydrogen on the faces, the levels depend on which of several nearly tied arrangements is lowest. In 33 of our first 94 watered films with several forms, those within 0.1 eV of each other differed by over 0.5 eV in the vacuum's step, and by up to 1.9 eV, or 30% of an ionisation energy. One-shot gaps are wider than self-consistent ones by 10% in TiO2, 32% in CeO2, and within 5% of them in our other compounds that had both."}, {"for": ["2 × (O replaced by 2 F) on each face"], "about": "Single points, in VASP unless another code is named, on r²SCAN+rVV10 structures that the learned potential PET-MAD searched, at 0 K with static nuclei. One-shot HSE06 is HSE06's energy and levels on r²SCAN+rVV10's orbitals, without self-consistency. The crystals' ionisation energies in HSE06, one-shot or self-consistent, against 9 from photoemission on oxides and GaN: 7% off on average (our mark is 10%), and 3 are too large in size; the changes between them are 71% off (mark 50%), and 24 of 27 go the right way. This missed our marks. A search with twice the effort, from another seed, found a lower form, by over 0.02 J/m², in 3 of 34 films with an ending or moved ions that keep their phase. The largest gain was 0.09 J/m², or 8% of their mean surface energy. The records give the forms so found, but a film with no such start may have missed as much. One-shot gaps are wider than self-consistent ones by 10% in TiO2, 32% in CeO2, and within 5% of them in our other compounds that had both."}], "members": [{"member": "bare", "r²SCAN+rVV10": 7.75, "one-shot HSE06": 8.49, "HSE06": 8.47}, {"member": "2 × (H2O taken up) on each face", "r²SCAN+rVV10": 6.29, "one-shot HSE06": 7.03, "HSE06": 7.0}, {"member": "2 × (O replaced by 2 F) on each face", "r²SCAN+rVV10": 9.48, "one-shot HSE06": 10.22, "HSE06": 10.33}], "agreement": {"margin": 0.05, "all methods": {"on_each_member's_sign": {"agree": 3, "disagree": 0}, "on_each_pair's_order": {"agree": 3, "disagree": 0}}, "one-shot HSE06 against r²SCAN+rVV10": {"on_each_member's_sign": {"agree": 3, "disagree": 0}, "on_each_pair's_order": {"agree": 3, "disagree": 0}, "mean_difference": 0.74, "mean_absolute_difference_as_percent_of_the_mean_size": 9.4, "mean_absolute_difference_in_changes_between_members_as_percent_of_their_mean_size": 0.0}, "HSE06 against r²SCAN+rVV10": {"on_each_member's_sign": {"agree": 3, "disagree": 0}, "on_each_pair's_order": {"agree": 3, "disagree": 0}, "mean_difference": 0.76, "mean_absolute_difference_as_percent_of_the_mean_size": 9.7, "mean_absolute_difference_in_changes_between_members_as_percent_of_their_mean_size": 4.4}}}, {"quantity": "the mean surface stress, in N/m", "methods_and_checks": [{"for": ["bare"], "about": "Single points, in VASP unless another code is named, on r²SCAN+rVV10 structures that the learned potential PET-MAD searched, at 0 K with static nuclei. One-shot HSE06 is HSE06's energy and levels on r²SCAN+rVV10's orbitals, without self-consistency. It hasn't been checked against measurements. A search with twice the effort, from another seed, found a lower form, by over 0.02 J/m², in 0 of 40 bare films that keep their phase. The largest gain was 0.00 J/m², or 0% of their mean surface energy. The records give the forms so found, but a film with no such start may have missed as much."}, {"for": ["2 × (H2O taken up) on each face", "2 × (O replaced by 2 F) on each face"], "about": "Single points, in VASP unless another code is named, on r²SCAN+rVV10 structures that the learned potential PET-MAD searched, at 0 K with static nuclei. One-shot HSE06 is HSE06's energy and levels on r²SCAN+rVV10's orbitals, without self-consistency. It hasn't been checked against measurements. A search with twice the effort, from another seed, found a lower form, by over 0.02 J/m², in 3 of 34 films with an ending or moved ions that keep their phase. The largest gain was 0.09 J/m², or 8% of their mean surface energy. The records give the forms so found, but a film with no such start may have missed as much."}], "members": [{"member": "bare", "r²SCAN+rVV10": 3.6}, {"member": "2 × (H2O taken up) on each face", "r²SCAN+rVV10": 0.83}, {"member": "2 × (O replaced by 2 F) on each face", "r²SCAN+rVV10": -0.53}]}]}